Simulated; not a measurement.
{"material": "amorphous Ta₅₀Ti₂₂Ge₂₀Nb₈ oxide", "nominal_atomic_percent": {"Ge": 6.08, "Nb": 2.43, "O": 69.6, "Ta": 15.2, "Ti": 6.69}, "how_its_cells_were_made": "The learned potential PET-MAD-S 1.6 cooled 6 melts of about 102 atoms (starting temperature 3600 to 4400 K) at 79 to 97 K/ps, with its pressure corrected to DFT's, to 45% of their starting temperature, and then to 300 K in a few ps. VASP, in r²SCAN+rVV10 without spin, then relaxed each glass's atoms and volume at 0 K. Springs kept the hot anions from pairing. So fast a quench leaves more disorder than a real glass has, and the composition may really crystallise or unmix.", "cells": 6, "density": {"method": "The volume that VASP's r²SCAN+rVV10 gave after the learned potential's quench.", "known_error": "It was 4% from the measured density (root mean square) in 45 oxide glasses and dense films.", "g_per_cm3": 5.8}, "thermal_conductivity": {"method": "Calculated by the harmonic theory of Allen and Feldman, in r²SCAN+rVV10 without spin, by our plane-wave PAW DFT code. That relaxed each cell's atoms again at its volume, to 0.003 eV/Å, and found its force constants by perturbation theory, at 500 eV and Γ. They were interpolated to 4×4×4 wavevectors, with the long-ranged forces of the Born charges. A mode's diffusivity sums its couplings to the others by the heat flux, and we gave that sum's delta function a Gaussian's standard deviation of 1.1 meV, which is four spacings of the lower half of the modes. The modes have Bose–Einstein statistics, and the structure is frozen at every temperature. Anharmonicity, the long free paths of sound waves, any electrons' heat and a film's interfaces are left out.", "known_error": "It usually reads low, and it failed its check on films. For about 55 bulk oxide glasses at room temperature, it gave a median 0.8 of the measured value, and 0.65 to 1.1 for eight in ten. About a quarter of those were measured as diffusivities, which we multiplied by our own heat capacities. For 19 oxide and nitride films the median was 0.8 too, but that range was 0.5 to 1.6, and it predicted the changes between one laboratory's films no better than assuming none. In–Zn and In–Ga–Zn oxides read 0.45 to 0.75, and no oxide of Hf or Zr could be checked. Other temperatures are nearly unchecked, and the cold values can be much lower still, as Si₃N₄'s was at 100 K.", "numerical_tests": "In tests on three to fourteen oxide cells each, other k-points, a higher cutoff or HSE06 moved the value at 300 K by under 2%. Twice the atoms moved Al₂O₃'s by 2%, and SiO₂'s by −1 ± 8%. VASP's force constants, with our own sum, agreed within 3% in two cells.", "at_300_k_w_per_m_k": 0.67, "its_standard_error_over_the_cells": 0.01, "by_cell_at_300_k_w_per_m_k": {"1": 0.707, "2": 0.652, "3": 0.657, "4": 0.675, "5": 0.641, "6": 0.687}, "thermal_diffusivity_at_300_k_mm2_per_s": 0.31, "by_temperature_w_per_m_k": {"100 K": 0.353, "150 K": 0.473, "200 K": 0.559, "250 K": 0.622, "300 K": 0.67, "400 K": 0.733, "500 K": 0.77, "600 K": 0.794}}, "minimum_thermal_conductivity": {"method": "Cahill and Pohl's formula, for comparison, with the speeds of sound from Voigt's averages of VASP's r²SCAN+rVV10 elastic constants. For those a learned potential proposed how the ions follow a strain.", "known_error": "For about 75 oxides and nitrides, the value at 300 K was a median 1.0 times the measured one, and 0.7 to 1.6 for eight in ten. Such cells' Young's moduli average about a fifth under the measured ones, so the speeds are probably a tenth low.", "longitudinal_and_transverse_speeds_km_per_s": [4.07, 2.27], "at_300_k_w_per_m_k": 0.77, "at_high_temperature_w_per_m_k": 0.83}, "thermodynamics": {"method": "Our harmonic sums over the same r²SCAN+rVV10 modes of our DFT code, at constant volume.", "known_error": "They weren't checked against measurements. They leave out anharmonicity, expansion, the glass transition and the configurational entropy.", "heat_capacity_j_per_g_k": {"100 K": 0.158, "150 K": 0.234, "200 K": 0.293, "250 K": 0.339, "300 K": 0.373, "400 K": 0.42, "500 K": 0.448, "600 K": 0.465}, "vibrational_entropy_at_300_k_j_per_k_and_mole_of_atoms": 19.6, "zero_point_energy_mev_per_atom": 73.9}, "vibrations": {"method": "Our sums over the same harmonic r²SCAN+rVV10 modes and Allen–Feldman diffusivities of our DFT code, with the cells pooled. A participation ratio is 1 where all atoms share a mode's energy equally.", "known_error": "They weren't checked against measurements. In four cells of various glasses, VASP's wavenumbers agreed within about 5 cm⁻¹ (root mean square). So small a cell describes the lowest band poorly, and overstates a localised mode's participation ratio.", "columns": ["per cent of the modes", "their mean diffusivity in mm²/s", "per cent of the conductivity at 300 K", "their mean participation ratio at Γ", "per cent of the infrared intensity at Γ, by the Born charges of every cell"], "by_wavenumber_per_cm": {"0 to 100": [10.0, 0.532, 23.4, 0.25, 0.5], "100 to 200": [17.3, 0.343, 25.2, 0.39, 3.8], "200 to 300": [16.8, 0.313, 20.7, 0.41, 10.8], "300 to 400": [13.1, 0.258, 12.0, 0.36, 10.9], "400 to 500": [12.0, 0.18, 6.6, 0.27, 11.7], "500 to 600": [8.2, 0.167, 3.5, 0.19, 16.2], "600 to 700": [7.1, 0.228, 3.4, 0.18, 22.5], "700 to 800": [5.7, 0.231, 2.2, 0.19, 14.8], "800 to 900": [4.5, 0.338, 2.0, 0.22, 5.8], "900 to 1000": [4.7, 0.206, 1.0, 0.15, 2.7], "1000 to 1100": [0.6, 0.024, 0.0, 0.06, 0.2]}}, "dielectric_response": {"method": "Perturbation theory in r²SCAN+rVV10 by our DFT code, on a shifted 2×2×2 mesh, with the ions' part from the harmonic modes at Γ. One soft mode can dominate that part in a cell, so these are medians over every cell.", "known_error": "These weren't themselves checked against measurements. In 356 oxide cells both constants were a median 2% above those of a method in VASP, whose static constant erred by about 25% against measured oxides. That one was 1.6 to 1.8 times too high for five of nine films with much La or Zr, and only 0.4 to 0.6 of the four highest measured constants, those of Nb₂O₅, SrTa₂O₆, LaLuO₃ and a bismuth borate.", "electronic_dielectric_constant": 4.09, "static_dielectric_constant": 16.2, "mean_born_charges_e": {"Ge": 3.96, "Nb": 6.14, "O": -2.35, "Ta": 6.13, "Ti": 4.86}}, "run_times": ["r²SCAN+rVV10 relaxation, perturbation theory with a field and Allen–Feldman sums in our DFT code, 6 runs (99 to 102 atoms): 579 to 765 s each on 16 vCPUs (AMD EPYC)."]}